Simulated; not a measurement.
{"formula": "BaRh2Si9", "space_group": "C2/c", "property": "surface energy and band edges", "of": {"face": "(0 0 1)", "termination": "Si, with 2 Si at 0.54 Å beneath it as cut"}, "method": {"name": "r²SCAN on a slab, with HSE06 for the band edges that are marked so", "program": "dft", "known_error": "In our tests on ten faces, ionisation energies were on average 0.4 eV off in HSE06 and 0.8 in r²SCAN, and up to 1.1 and 1.7 too low (MgO), and seven faces' affinities 0.3 and 0.4 eV off on average, and up to 0.9 and 1.2; the surface energy is untested."}, "notes": ["The band edges given are the crystal's own.", "Broken Si–Si bonds may be left dangling, and a face that rebonds can have a far lower energy and other band edges.", "The surface stress is rough: in our test on one face of a metal, it went from 0.8 to 1.9 N/m with the mesh and the thickness.", "The cut breaks 12.0 Ba–Si (3.40 to 3.70 Å), 9.0 Si–Si (2.40 to 2.73 Å) and 6.0 Rh–Si (2.44 to 2.45 Å) bonds per nm², besides 1.5 Si–Si (2.80 Å) contacts, for the two new faces together.", "The slab is bare and stoichiometric. A learned potential (PET-OMat) chose its cut and starting positions, from which r²SCAN relaxed it, with its middle held. A reconstruction may have been missed.", "The remaining notes are on the crystal's structure and ground state.", "In an intermetallic compound, boride, carbide or silicide of a transition metal, the gap in r²SCAN can be too wide as well as too narrow."], "caution": "Some of these results are doubtful; see the notes after them.", "structure": {"cell": {"a": 6.235, "b": 21.366, "c": 6.249, "beta": 90.36}, "sites": [["Ba", "4e", 0, 0.1869, 0.25], ["Rh", "4e", 0, 0.569, 0.25], ["Rh", "4e", 0, 0.9318, 0.25], ["Si", "4e", 0, 0.7504, 0.25], ["Si", "8f", 0.0006, 0.3402, 0.5248], ["Si", "8f", 0.1264, 0.0435, 0.1113], ["Si", "8f", 0.128, 0.4555, 0.3889], ["Si", "8f", 0.2267, 0.159, 0.7528]], "relaxed_in": "r²SCAN", "starting_structure": "a calculated one from the Materials Project", "slab": {"atoms": 72, "thickness_A": 18.7, "surface_cell": {"a": 6.24, "b": 11.13, "gamma": 106.3}}}, "values": {"surface_energy_J_per_m2": 1.27, "ionisation_energy_eV": 4.51, "electron_affinity_eV": 4.38, "ionisation_energy_hse06_eV": 4.6, "electron_affinity_hse06_eV": 4.26, "work_function_eV": 4.36, "gap_at_face_eV": 0.0, "tensile_surface_stress_averaged_over_directions_N_per_m": -0.2, "outer_atoms_move_out_from_slab_middle_A": {"Si": -0.13}}, "ground_state": {"method": "r²SCAN", "program": "dft", "energy_above_hull_meV_per_atom": 11, "magnetic_order": "none"}, "notes_on_the_results": {"notes": ["The face has states of its own at the Fermi level. Moments or a larger reconstruction could open a gap and lower the energy.", "The band edges in HSE06 rest on its gap for the crystal, of 0.34 eV. In our tests on eight semiconductors of Ru or Ir, HSE06's gaps were 0.3 eV wider than measured on average, and r²SCAN's were the nearer in six.", "HSE06 was run on a mesh that is coarse for a slab with no gap, so its band edges are less sure.", "Another cut of this face gives 1.23 J/m²."]}, "run_times": {"this_property": ["The learned potential PET-OMat, first guess at the structure, which DFT may not use (24 atoms): 12 s on 4 vCPUs (AMD EPYC).", "The learned potential PET-OMat, screening and relaxations of candidate slabs, 3 runs (at most 128 atoms): from 2.2 min (1 face) to 8.3 min (15 faces) on 16 vCPUs (AMD EPYC), summing to 13 min.", "r²SCAN relaxation in a fixed cell, 17 runs (cell with vacuum): from 29 s (48 atoms, 9 k-points, 6 steps) to 2.7 min (96 atoms, 25 k-points, 6 steps) on 16 vCPUs (AMD EPYC), summing to 19 min.", "r²SCAN single point, 26 runs: from 13 s (48 atoms, 9 k-points, cell with vacuum) to 3.4 min (96 atoms, 49 k-points, cell with vacuum) on 16 vCPUs (AMD EPYC), summing to 27 min.", "HSE06 single point with band energies, 3 runs (24 atoms, 36 k-points): from 28 s (bands at 5 k-points) to 38 s (bands at 10 k-points) on 32 vCPUs (AMD EPYC), summing to 1.7 min.", "r²SCAN single point with band energies, 2 runs (24 atoms, bands at 1 k-point): 19 s (36 k-points) and 23 s (48 k-points) on 4 vCPUs (AMD EPYC).", "r²SCAN single point with band energies, 2 runs (72 atoms, bands at 17 k-points, cell with vacuum): 66 s (15 k-points) and 3.0 min (45 k-points) on 16 vCPUs (AMD EPYC).", "HSE06 single point, 6 runs (48 atoms, cell with vacuum): from 1.9 min (6 k-points) to 2.7 min (8 k-points) on 16 vCPUs (AMD EPYC), summing to 14 min.", "Together these used 22 vCPU-hours.", "These runs were for 7 cuts of its faces together."]}}